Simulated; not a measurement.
{"formula": "La2PtCu4Ga3", "space_group": "P-4m2", "property": "plasma frequency and Fermi velocity", "method": {"name": "r²SCAN", "program": "The DFT code and BoltzTraP2 26.3.1", "known_error": "In our tests on 28 metals, its plasma frequencies missed the measured ones by 13% in the median and were mostly too high, most of all in the magnets Fe and FeSn, at 1.7 and 2.6 times the measured."}, "notes": ["BoltzTraP2 interpolated the bands from 288 irreducible k-points. The sums over the Fermi surface are at 300 K, without spin–orbit coupling. The plasma frequency is Drude's, unscreened. All electrons are taken to have one mean free path λ, which isn't calculated. Correlations that make electrons heavier are left out."], "structure": {"cell": {"a": 4.267, "c": 10.05}, "sites": [["La", "2g", 0, 0.5, 0.2455], ["Pt", "1a", 0, 0, 0], ["Cu", "1c", 0.5, 0.5, 0.5], ["Cu", "1d", 0, 0, 0.5], ["Cu", "2g", 0, 0.5, 0.8635], ["Ga", "1b", 0.5, 0.5, 0], ["Ga", "2g", 0, 0.5, 0.62]], "relaxed_in": "r²SCAN", "starting_structure": "a calculated one from the Alexandria database"}, "values": {"plasma_frequency_eV": 4.5, "rms_fermi_velocity_1e5_m_per_s": 5.15, "resistivity_times_mean_free_path_1e-16_ohm_m2": 13.3, "lowest_plasma_frequency_eV": 3.15, "highest_plasma_frequency_eV": 5.04, "resistivity_times_mean_free_path_along_best_axis_1e-16_ohm_m2": 10.8, "resistivity_times_mean_free_path_along_worst_axis_1e-16_ohm_m2": 25.4}, "ground_state": {"method": "r²SCAN", "program": "dft", "energy_above_hull_meV_per_atom": 86, "magnetic_order": "none"}, "notes_on_the_results": {"notes": ["The plasma frequency is 5.04 eV in the ab plane and 3.15 along c, with a root mean square of 4.50. On their own k-mesh, these sums have 0.53 states per eV and atom at the Fermi level.", "The resistivity times λ is 10.8 × 10⁻¹⁶ Ω m² in the ab plane and 25.4 along c, with a harmonic mean of 13.3."]}, "run_times": {"this_property": ["r²SCAN single point with band energies (10 atoms, 256 k-points, bands at 50 k-points): 46 s on 4 vCPUs (Intel Xeon).", "r²SCAN single point with band energies, 4 runs (10 atoms, 256 k-points): from 12 s (bands at 126 k-points) to 30 s (bands at 320 k-points) on 16 vCPUs (AMD EPYC), summing to 93 s.", "BoltzTraP2, band interpolation and Boltzmann transport, 3 runs (10 atoms, 7 bands): from 4 s (126 irreducible k-points) to 5 s (288 irreducible k-points) on 4 vCPUs (AMD EPYC), summing to 14 s.", "Together these used 29 vCPU-minutes."]}}